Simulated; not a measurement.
{"formula": "CaO", "space_group": "Fm-3m", "property": "the elastic constants, and the bulk, shear and Young's moduli", "method": {"name": "small strains, starting from the crystal as relaxed in revPBE+D3", "program": "our DFT code", "run_in": "revPBE+D3", "as_run": ["Our DFT code strained the relaxed crystal, in revPBE+D3."], "in_general": "The cell is strained slightly along each independent direction, its atoms are relaxed, and the elastic constants are read from the stresses, in the ground state's own method and magnetic order. The moduli are Hill's means for a dense polycrystal at 0 K. They say how a perfect crystal gives at first, and nothing of when it yields or breaks. Our DFT code, VASP or ABINIT gives the forces and stresses, and our own scripts fit the constants to them. Outside our DFT code they also relax the atoms, and they correct VASP's stress for its cutoff."}, "notes": ["Our DFT code strained the relaxed crystal, in revPBE+D3."], "values": {"bulk_modulus_in_GPa": 110, "shear_modulus_in_GPa": 79, "Young's_modulus_in_GPa": 192}, "structure": {"cell": {"a": 4.782}, "sites": [["Ca", "4a", 0, 0, 0], ["O", "4b", 0.5, 0.5, 0.5]], "relaxed_in": "revPBE+D3", "starting_structure": "a measured one from the Crystallography Open Database"}, "notes_on_the_results": {"notes": ["Elastic constants in GPa (atoms relaxed under strains of about 1%): C₁₁ = 227, C₁₂ = 51.6, C₄₄ = 74.0.", "A polycrystal, by Hill's mean: bulk modulus 110 GPa, shear modulus 79.2 GPa, Young's modulus 192 GPa, Poisson's ratio 0.21."]}, "run_times": {"this_calculation": ["Our DFT code, revPBE+D3 relaxation in a fixed cell for the elastic constants, 2 runs (2 atoms, 9×9×9 k-mesh, 1 step): 5 s each on 4 vCPUs (Intel Xeon)."]}}